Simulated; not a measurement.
{"formula": "CuInS2", "space_group": "I-42d", "property": "orbital make-up of the electronic states", "method": {"name": "r²SCAN, with Löwdin's projections of the states", "program": "our DFT code", "known_error": "In our tests on 61 crystals, our DFT code and VASP agreed within 0.05 eV on a centre and 1 point on a share nine times in ten, but another choice of orbitals often changes a share by 10 to 60% of itself, and typically moves a centre by 0.1 eV, or by 0.3 for an early metal's d and 0.7 for a metal's p."}, "notes": ["Our DFT code projects the states on free atoms' orbitals, made orthogonal by Löwdin's method, and our own script averages over energy, so counts and shares are approximate.", "A shell's centre is the mean energy of the middle 80% of its filled states, over all its element's atoms, and its marks are the means around their 10% and 90% points. Its count includes its share of the bonds, so a formally empty shell has one too.", "Energies are from the valence-band top, and states are counted down to −12 eV, or −17 for In 5s, In 5p and S 3p. A shell may have gaps between its marks, so its centre is a mean and needn't be a level. Weight in a distant band can pull a mark far out, and the centre too.", "The shares of the highest filled and the lowest empty state are means over any states that are degenerate with them. Those within 0.3 eV can differ, since a flatter band nearby can outweigh that state.", "These states are calculated without spin–orbit coupling, which would split In 5p.", "The remaining notes are on the crystal's structure and ground state.", "r²SCAN puts Cu's and Ag's filled d levels too high, so such a compound's gap is typically 0.6 to 1.1 eV too narrow, and can close."], "caution": "Some of these results are doubtful; see the notes after them.", "structure": {"cell": {"a": 5.521, "c": 11.132}, "sites": [["Cu", "4a", 0, 0, 0], ["In", "4b", 0, 0, 0.5], ["S", "8d", 0.2217, 0.25, 0.125]], "relaxed_in": "r²SCAN", "starting_structure": "a measured one from the Crystallography Open Database"}, "values": {"filled_shells": {"Cu 3d": {"electrons_per_atom": 9.8, "centre_eV": -1.72, "lower_mark_eV": -3.9, "upper_mark_eV": -0.7}, "In 5s": {"electrons_per_atom": 1.0, "centre_eV": -7.17, "lower_mark_eV": -14.0, "upper_mark_eV": -3.0}, "In 5p": {"electrons_per_atom": 1.5, "centre_eV": null, "lower_mark_eV": null, "upper_mark_eV": -2.0}, "S 3p": {"electrons_per_atom": 4.8, "centre_eV": -4.08, "lower_mark_eV": -6.3, "upper_mark_eV": -1.3}}, "shares_within_0.3_eV_of_the_valence_band_top_percent": {"Cu 3d": 53, "S 3p": 42, "In 5p": 1, "the rest": 3}, "shares_within_0.3_eV_of_the_conduction_band_bottom_percent": {"In 5s": 31, "S 3p": 23, "Cu 3d": 5, "the rest": 40}, "shares_of_the_highest_filled_state_percent": {"Cu 3d": 51, "S 3p": 47, "the rest": 2}, "shares_of_the_lowest_empty_state_percent": {"In 5s": 36, "S 3p": 14, "Cu 3d": 1, "the rest": 50}}, "ground_state": {"method": "r²SCAN", "program": "our DFT code", "energy_above_hull_meV_per_atom": 0, "magnetic_order": "none"}, "notes_on_the_results": {"notes": ["Part of In 5p lies far down, among the s bands, which pull its lower mark down to −14.0 eV, and can pull its centre too, which comes out at −6.73 eV, so neither is given as a value.", "At the conduction-band bottom the band is so light that few k-points lie near it, so the shares within 0.3 eV of it may be off by 10 points.", "The rest of the states lies in shells that aren't named, such as most elements' outer s, or in no orbital, as between the atoms. At the conduction-band bottom it is so large that the named shells are a poor description. Most metals' empty p shells aren't projected on, so their neighbours' counts and shares take in part of that weight."]}, "run_times": {"this_property": ["Our DFT code, r²SCAN single point with density of states (8 atoms, 6×6×6 k-mesh, 11×11×11 k-mesh for the density of states): 16 s on 16 vCPUs (AMD EPYC)."]}}